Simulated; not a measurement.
{"formula": "Ba3SrF8", "space_group": "I4/mmm", "property": "infrared spectrum", "method": {"name": "r²SCAN, from the harmonic vibrations at Γ and the Born charges", "program": "dft", "known_error": "In our tests of r²SCAN on 200 measured infrared and Raman lines of 41 crystals, half of the frequencies were within 1.6% and nine in ten within 7%, soft ones worst, but no intensity was compared with a measurement."}, "notes": ["By symmetry, the optical modes are 2A1g + 2B1g + 2B2g + 4Eg, seen in Raman spectra alone; 4A2u + 5Eu, seen in infrared spectra alone; and A1u + A2g + 2B1u + B2u, seen in neither.", "Only a few kinds of bond are examined in naming a mode's motion, so it may also stretch others.", "The lines are at their harmonic, transverse frequencies. Stability away from Γ wasn't calculated. Intensities are areas, averaged over directions and for a mole of the formula as it's written. A relative one has the largest as 100, and is null where symmetry forbids the line. Brackets give the direction of the field that is absorbed. Only the main shares of the kinetic energy are given.", "The remaining notes are on the crystal's structure and ground state.", "The gap of a halide in r²SCAN is typically 25 to 35% too narrow, by our tests."], "values": {"infrared_active_lines": 9, "strongest_line_cm-1": 191, "its_intensity_km_per_mol": 1686, "total_intensity_km_per_mol": 2605, "highest_polar_longitudinal_frequency_cm-1": 351, "lines": [{"frequency_cm-1": 99, "symmetry": "Eu (⊥ c)", "relative_intensity": 0, "raman_active": false, "kinetic_energy": "Ba 86%"}, {"frequency_cm-1": 100, "symmetry": "B1g", "relative_intensity": null, "raman_active": true, "kinetic_energy": "Ba 98%"}, {"frequency_cm-1": 111, "symmetry": "A2u (∥ c)", "relative_intensity": 0, "raman_active": false, "kinetic_energy": "Ba 63%, Sr 35%"}, {"frequency_cm-1": 129, "symmetry": "Eg", "relative_intensity": null, "raman_active": true, "kinetic_energy": "Ba 95%"}, {"frequency_cm-1": 142, "symmetry": "B1u", "relative_intensity": null, "raman_active": false, "kinetic_energy": "F 100%", "motion": "stretches Sr–F"}, {"frequency_cm-1": 146, "symmetry": "Eu (⊥ c)", "relative_intensity": 0, "raman_active": false, "kinetic_energy": "Sr 64%, Ba 34%"}, {"frequency_cm-1": 155, "symmetry": "B1u", "relative_intensity": null, "raman_active": false, "kinetic_energy": "F 100%", "motion": "stretches Ba–F"}, {"frequency_cm-1": 166, "symmetry": "B2g", "relative_intensity": null, "raman_active": true, "kinetic_energy": "F 100%"}, {"frequency_cm-1": 168, "symmetry": "A2g", "relative_intensity": null, "raman_active": false, "kinetic_energy": "F 100%", "motion": "stretches Ba–F"}, {"frequency_cm-1": 169, "symmetry": "A2u (∥ c)", "relative_intensity": 0, "raman_active": false, "kinetic_energy": "Ba 58%, Sr 40%"}, {"frequency_cm-1": 179, "symmetry": "Eg", "relative_intensity": null, "raman_active": true, "kinetic_energy": "F 99%"}, {"frequency_cm-1": 182, "symmetry": "A1u", "relative_intensity": null, "raman_active": false, "kinetic_energy": "F 100%", "motion": "stretches Ba–F"}, {"frequency_cm-1": 191, "symmetry": "Eu (⊥ c)", "relative_intensity": 100, "raman_active": false, "kinetic_energy": "F 75%", "motion": "stretches Ba–F and Sr–F"}, {"frequency_cm-1": 191, "symmetry": "A2u (∥ c)", "relative_intensity": 51, "raman_active": false, "kinetic_energy": "F 75%", "motion": "stretches Ba–F"}, {"frequency_cm-1": 204, "symmetry": "Eg", "relative_intensity": null, "raman_active": true, "kinetic_energy": "F 96%", "motion": "stretches Ba–F"}, {"frequency_cm-1": 229, "symmetry": "Eu (⊥ c)", "relative_intensity": 0, "raman_active": false, "kinetic_energy": "F 99%", "motion": "stretches Ba–F"}, {"frequency_cm-1": 246, "symmetry": "Eu (⊥ c)", "relative_intensity": 2, "raman_active": false, "kinetic_energy": "F 97%", "motion": "stretches Ba–F"}, {"frequency_cm-1": 254, "symmetry": "B2g", "relative_intensity": null, "raman_active": true, "kinetic_energy": "F 100%", "motion": "stretches Ba–F"}, {"frequency_cm-1": 254, "symmetry": "Eg", "relative_intensity": null, "raman_active": true, "kinetic_energy": "F 100%", "motion": "stretches Ba–F"}, {"frequency_cm-1": 259, "symmetry": "A2u (∥ c)", "relative_intensity": 0, "raman_active": false, "kinetic_energy": "F 98%"}, {"frequency_cm-1": 265, "symmetry": "B1g", "relative_intensity": null, "raman_active": true, "kinetic_energy": "F 98%", "motion": "stretches Ba–F"}, {"frequency_cm-1": 308, "symmetry": "A1g", "relative_intensity": null, "raman_active": true, "kinetic_energy": "F 100%", "motion": "stretches Sr–F and Ba–F"}, {"frequency_cm-1": 315, "symmetry": "B2u", "relative_intensity": null, "raman_active": false, "kinetic_energy": "F 100%", "motion": "stretches Ba–F"}, {"frequency_cm-1": 327, "symmetry": "A1g", "relative_intensity": null, "raman_active": true, "kinetic_energy": "F 100%", "motion": "stretches Ba–F"}]}, "structure": {"cell": {"a": 6.097, "c": 12.177}, "sites": [["Ba", "2a", 0, 0, 0], ["Ba", "4d", 0, 0.5, 0.25], ["Sr", "2b", 0, 0, 0.5], ["F", "16m", 0.2416, 0.2416, 0.3788]], "relaxed_in": "r²SCAN", "starting_structure": "a calculated one, made by putting other elements into a structure from the Materials Project or the Crystallography Open Database and relaxing it with the learned potential PET-OMat"}, "ground_state": {"method": "r²SCAN", "program": "dft", "energy_above_hull_meV_per_atom": 10, "magnetic_order": "none"}, "notes_on_the_results": {"notes": ["The Born charges, as means over directions and each element's atoms, are 2.57 for Ba, 2.43 for Sr and −1.27 for F."]}, "run_times": {"this_property": ["r²SCAN DFPT Γ-point phonons, permittivity and Born charges with their ground state (12 atoms, 75 k-points, further k-points of its own for the field's response): 31 s on 16 vCPUs (Intel Xeon)."]}}